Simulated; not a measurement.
{"step": "MoO(CH2CHCH2)* → MoO* + CH2CHCH2*", "face": "Mo(110)", "about": "Part of a network of reactions for the thermal atomic layer deposition of Mo on itself. The slab was cut from the crystal at rev-vdW-DF2's lattice (a = 3.149 Å), and is 6.7 Å thick, with its lowest 50% of atoms held. In rev-vdW-DF2's tests of this slab with Cl, CO and an adatom, a finer k-mesh than the energies' moved an energy of adsorption by up to 0.03 eV (1.5%), a wider cell (where the site was the same) by 0.02 eV (0.8%), and more held layers by 0.02 eV (0.9%), where the percentages are of those energies' mean size. ", "method": "Plane-wave PAW DFT in our DFT code. rev-vdW-DF2 made the structures and vibrations, from starts that learned potentials proposed, and r²SCAN+rVV10, optB88-vdW and RPBE are single points on those structures. optB88-vdW is close kin to rev-vdW-DF2, so their agreement shows little, and RPBE has no dispersion, so it binds large fragments too weakly. A star marks what is adsorbed. Each fragment is alone in its cell on a clean face, where a film that grows is crowded and rough. Energies are electronic, with no zero-point energy unless they say so. The slab is Mo64, with its lowest 32 atoms held, in a cell of 1.12 nm² by 25 Å, with a dipole correction. Its k-mesh is 2×2 shifted for structures and 3×3 for energies, which are extrapolated from a Gaussian smearing of 0.2 eV. Each energy had a search for lower electronic states. rev-vdW-DF2's also tested for a magnet, and the other methods have spin only where it found one. Wavenumbers are with the slab held still, so by the reduced mass the stretch of a bond to one of its atoms is too low, by up to about half where that atom is much the lighter. Reactants and products are each at their lowest found, and apart, from runs that aren't among those timed here. Atoms count as bonded within 1.22 times the sum of their covalent radii plus 0.1 Å, and hollows of different stacking aren't told apart.", "search": "The learned potential PET-MAD began 32 scans, and refined the lowest, which it also tried at 24 other places. Another learned potential climbed from 32 copies of the lowest tops. A second search began from a low pose of MoO(CH2CHCH2)* that DFT had relaxed. DFT tried 4 of the lowest paths, and a lower one may exist. Moves between sites and conformers are taken to be faster than the step. One calculator jumped between all these structures, which is the likely cause of any warning on its trajectory's energy.", "known_errors": ["Against 15 barriers of small molecules on Ru, Rh, Ir and NiAl, derived from measurements (three are those of functionals that match molecular beams, one of them RPBE), the mean absolute error was 0.41 eV (46% of the mean size) in rev-vdW-DF2, 0.50 (55%) in r²SCAN+rVV10, 0.35 (39%) in optB88-vdW and 0.16 (18%) in RPBE. On average rev-vdW-DF2 put the 7 from the gas 0.56 eV (77%) too low, the 5 splittings on the surface 0.29 eV (31%) too low and the 3 recombinations 0.28 eV (22%) too high. In rev-vdW-DF2, 29 differences between them of over 0.2 eV (0.87 on average) were 58% off, and 86% had the right sign. So rev-vdW-DF2 missed our pass mark (0.2 eV and 25%, with differences under 50% off and 85% right in sign). RPBE met it. Trends between faces are barely tested. No measured case had a halogen, a precursor or a large ligand, or was on Mo or a silicide.", "In all 26 whole reactions that were checked against tabulated enthalpies (of metal halides, carbonyls and RuO₄), all four methods put the way from the gaseous precursor to the film too far uphill, by a mean 1.6 to 1.9 eV a molecule (47% to 57% of the mean size). Their spread doesn't show this error, and how it's shared among the steps is unknown.", "A random 162 steps were searched again on PET-MAD alone, about three times as hard and from another seed. In rev-vdW-DF2 its top was over 0.1 eV lower (about 14% of a typical barrier) in 24, and that much higher in 11. Only 10 of the lower ones were converged saddles that lead to the products, and those were at most 0.5 eV lower.", "As a test of the program alone, VASP made r²SCAN+rVV10 single points on the same structures for 1099 steps of smaller fragments without spin. Its barriers differed from our DFT code's by a mean 0.004 eV (0.6% of their mean size), and by at most 0.03."], "outcome": "On the lowest proposed path DFT found no saddle, and its start relaxed straight to the products. The top is no stationary point: DFT relaxed it with its reacting coordinates held where PET-MAD's path was highest, and with springs on any other bond within the adsorbate that was about to part.", "top_above_the_reactants_eV": {"rev-vdW-DF2": 1.17, "r²SCAN+rVV10": 1.26, "optB88-vdW": 1.18, "RPBE": 1.29, "range": "0.12 eV, 10% of their mean size (0.09 eV without RPBE)"}, "reaction_energy_eV": {"rev-vdW-DF2": 0.42, "r²SCAN+rVV10": 0.42, "optB88-vdW": 0.45, "RPBE": 0.53, "range": "0.11 eV, 24% of their mean size (0.03 eV without RPBE)", "signs": "agree"}, "rates": {"about": "By transition-state theory, at kT/h over the highest in free energy of the top and the two sides, with no tunnelling, diffusion or count of equivalent paths. Where two fragments meet, a constant is per site, and is to be multiplied by both coverages. The adsorbate's atoms vibrate harmonically on a rigid slab, with imaginary modes and those under 50 cm⁻¹ raised to that, which understates the entropy of what is loosely bound.", "°C": [200, 300, 400], "forward": {"rev-vdW-DF2_zero_point_change_to_the_top_eV": -0.01, "rev-vdW-DF2_prefactor_over_the_top_at_300_°C_per_s": "2.3e+12", "log10_rate_constant_per_s": {"rev-vdW-DF2": [-0.1, 2.1, 3.6], "r²SCAN+rVV10": [-1.0, 1.3, 3.0], "optB88-vdW": [-0.2, 2.0, 3.5], "RPBE": [-1.3, 1.1, 2.7], "range": [1.2, 1.0, 0.9], "range_without_RPBE": [0.9, 0.8, 0.6]}}, "backward": {"rev-vdW-DF2_zero_point_change_to_the_top_eV": 0.02, "rev-vdW-DF2_prefactor_over_the_top_at_300_°C_per_s": "1.7e+12", "log10_rate_constant_per_s": {"rev-vdW-DF2": [3.9, 5.4, 6.4], "r²SCAN+rVV10": [3.0, 4.6, 5.7], "optB88-vdW": [4.2, 5.6, 6.5], "RPBE": [3.9, 5.3, 6.3], "range": [1.2, 1.0, 0.8], "range_without_RPBE": [1.2, 1.0, 0.8]}}}, "in_rev-vdW-DF2": {"apart": {"MoO(CH2CHCH2)*": "Mo to 4 Mo; C to 1 Mo; C to 3 Mo; H to 1 Mo (×2); O to 3 Mo", "MoO*": "Mo to 4 Mo; O to 3 Mo", "CH2CHCH2*": "C to 2 Mo; H to 1 Mo (×2); C to 1 Mo; C to 3 Mo"}, "along_the_path": {"top": {"eV_against_the_top_on_the_structures_mesh": 0.0, "parting_Mo1–C5_Å": 3.33, "bonded": "Mo to 4 Mo; C to 3 Mo; H to 1 Mo; C to 1 Mo; C to 2 Mo; O to 2 Mo"}, "after": {"eV_against_the_top_on_the_structures_mesh": -0.11, "parting_Mo1–C5_Å": 3.16, "bonded": "Mo to 4 Mo; C to 3 Mo; H to 1 Mo; C to 1 Mo; C to 2 Mo; O to 3 Mo"}}, "at_the_top": {"bonds_to_the_slab_Å": {"Mo1–Mo(s)": [2.4, 2.53, 2.63, 2.95], "C2–Mo(s)": [2.25, 2.46, 2.51], "H3–Mo(s)": [2.01], "C5–Mo(s)": [2.17], "C7–Mo(s)": [2.33, 2.38], "O10–Mo(s)": [2.04, 2.08]}, "own_bonds_Å": {"C2–H3": 1.17, "C2–C5": 1.46, "C5–C7": 1.45, "Mo1–O10": 2.02}, "bader_charge_e": -1.58, "bader_charges_e": {"Mo1": 0.29, "C2": -0.41, "C5": -0.15, "C7": -0.32, "O10": -1.06}, "work_function_eV": {"clean": 4.84, "with_it": 4.12}, "d_band_centre_of_the_bonded_atoms_when_clean_eV": -0.21, "largest_move_of_a_slab_atom_Å": 0.48, "wavenumbers_cm-1": "41 110 154 205 216 266 344 359 375 417 446 522 539 693 727 790 938 954 979 1093 1114 1142 1282 1331 1335 2225 2629 2770 3023 3042", "structure_Å": "Mo1 0.00 0.00 1.86; C2 2.06 -3.43 1.85; H3 2.87 -4.25 1.97; H4 1.11 -3.85 2.28; C5 2.45 -2.18 2.48; H6 1.84 -1.75 3.29; C7 3.75 -1.60 2.19; H8 4.59 -2.36 2.14; H9 4.00 -0.71 2.77; O10 1.98 0.31 1.64; Mo(s) -0.61 -1.43 0.02; Mo(s) -1.54 1.16 0.07; Mo(s) 2.20 -1.39 0.47; Mo(s) 1.19 1.20 -0.01; Mo(s) 0.36 -3.94 0.07; Mo(s) 3.10 -4.10 -0.02; Mo(s) 4.88 -1.52 0.10"}}, "notes": ["Another path has a saddle in rev-vdW-DF2, at +0.27 eV from this top."], "run_times": ["a search for a fragment's poses with the learned potential PET-MAD (74 atoms): 667 s on 16 vCPUs (AMD EPYC).", "a search for a step's saddles with the learned potential PET-MAD, 2 runs (74 atoms): 1,460 to 2,089 s each on 16 vCPUs (AMD EPYC, Intel Xeon).", "rev-vdW-DF2 search for a saddle and its ends in our DFT code, with the learned potential PET-MAD choosing the steps, 3 runs (74 atoms): 679 to 1,238 s each on 16 vCPUs (AMD EPYC, Intel Xeon).", "rev-vdW-DF2 relaxation of a slab in our DFT code (64 atoms): 29 s on 16 vCPUs (AMD EPYC).", "rev-vdW-DF2 single point on a slab in our DFT code, with a search for lower electronic states, 3 runs (64 to 74 atoms): 20 to 453 s each on 16 vCPUs (AMD EPYC).", "r²SCAN+rVV10 single point on a slab in our DFT code, with a search for lower electronic states, 2 runs (64 to 74 atoms): 166 to 220 s each on 16 vCPUs (AMD EPYC).", "optB88-vdW single point on a slab in our DFT code, with a search for lower electronic states, 2 runs (64 to 74 atoms): 41 to 63 s each on 16 vCPUs (AMD EPYC).", "RPBE single point on a slab in our DFT code, with a search for lower electronic states, 2 runs (64 to 74 atoms): 45 to 70 s each on 16 vCPUs (AMD EPYC).", "searches for saddles and their ends with a learned potential, and not DFT (74 atoms): 31 s on one shared H100.", "rev-vdW-DF2 force constants of an adsorbate by finite differences in our DFT code, 2 runs (74 atoms): 636 to 651 s each on 16 vCPUs (AMD EPYC, Intel Xeon)."]}